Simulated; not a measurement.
{"formula": "NiScAlO4", "space_group": "Imma", "property": "orbital make-up of the electronic states", "method": {"name": "r²SCAN+U (U = 2.4 eV on Ni), with Löwdin's projections of the states", "program": "our DFT code", "known_error": "In our tests on eleven compounds of Cr to Ni, VASP's U, which acts on other orbitals than our DFT code's, gave the d states 1 to 9 points more of the valence edge, in one made the lowest empty state another band's, and moved the d states' centre up by up to 0.4 eV and the anion's p down by up to 0.6 in the five where those were compared, while another choice of orbitals often changes a share by 10 to 60% of itself."}, "notes": ["Our DFT code projects the states on free atoms' orbitals, made orthogonal by Löwdin's method, and our own script averages over energy, so counts and shares are approximate.", "A shell's centre is the mean energy of the middle 80% of its filled states, over all its element's atoms, and its marks are the means around their 10% and 90% points. Its count includes its share of the bonds, so a formally empty shell has one too.", "What a shell has below the lowest energy that is counted, as in the 2s bands of N, O and F, is left out, so its count can be short.", "Energies are from the valence-band top, and states are counted down to −12 eV. A shell may have gaps between its marks, so its centre is a mean and needn't be a level. Weight in a distant band can pull a mark far out, and the centre too.", "The U lowers the filled states of the shell that it acts on and raises the empty ones, so these figures depend on its size.", "The shares of the highest filled and the lowest empty state are means over any states that are degenerate with them. Those within 0.3 eV can differ, since a flatter band nearby can outweigh that state.", "The rest of the states lies in shells that aren't named, such as most elements' outer s, or in no orbital, as between the atoms. Most metals' empty p shells aren't projected on, so their neighbours' counts and shares take in part of that weight.", "The d shell of Sc is wide enough to take in part of the neighbours' states, so its weight in the filled states can be too high.", "The remaining notes are on the crystal's structure and ground state.", "In our tests on oxides of divalent Mn or Ni, the gap in r²SCAN with a U was mostly too narrow, by up to 1.8 eV.", "r²SCAN+U can choose the wrong magnetic order, or give one to a crystal that really has none."], "values": {"filled_shells": {"Ni 3d": {"electrons_per_atom": 8.2, "centre_eV": -2.8, "lower_mark_eV": -5.3, "upper_mark_eV": -1.0}, "Sc 3d": {"electrons_per_atom": 1.2, "centre_eV": -3.65, "lower_mark_eV": -5.6, "upper_mark_eV": -1.9}, "Al 3p": {"electrons_per_atom": 0.7, "centre_eV": -4.16, "lower_mark_eV": -5.5, "upper_mark_eV": -1.9}, "O 2p": {"electrons_per_atom": 5.1, "centre_eV": -3.06, "lower_mark_eV": -5.4, "upper_mark_eV": -1.0}}, "shares_within_0.3_eV_of_the_valence_band_top_percent": {"O 2p": 77, "Ni 3d": 19, "Sc 3d": 2, "Al 3p": 1, "the rest": 1}, "shares_within_0.3_eV_of_the_conduction_band_bottom_percent": {"Ni 3d": 61, "Sc 3d": 23, "O 2p": 9, "Al 3p": 2, "the rest": 6}, "shares_of_the_highest_filled_state_percent": {"O 2p": 79, "Ni 3d": 18, "Sc 3d": 2, "the rest": 1}, "shares_of_the_lowest_empty_state_percent": {"Sc 3d": 42, "Ni 3d": 40, "O 2p": 6, "Al 3p": 1, "the rest": 12}}, "structure": {"cell": {"a": 5.846, "b": 6.02, "c": 8.288}, "sites": [["Ni", "4c", 0.25, 0.25, 0.25], ["Sc", "4a", 0, 0, 0], ["Al", "4e", 0, 0.25, 0.626], ["O", "8h", 0, 0.0015, 0.7474], ["O", "8i", 0.2487, 0.25, 0.999]], "relaxed_in": "r²SCAN+U (U = 2.4 eV on Ni)", "starting_structure": "a calculated one from the Alexandria database"}, "ground_state": {"method": "r²SCAN+U", "program": "our DFT code", "energy_above_hull_meV_per_atom": 55, "magnetic_order": "antiferromagnetic"}, "run_times": {"this_property": ["Our DFT code, r²SCAN+U single point with density of states (28 atoms, 60 k-points, 630-point k-mesh for the density of states, spin-polarised): 87 s on 16 vCPUs (AMD EPYC)."]}}